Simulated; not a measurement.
{"formula": "TiCuGa", "space_group": "P-6m2", "property": "optical response and colour of a metal", "method": {"name": "r²SCAN", "program": "dft", "known_error": "In our tests on 21 metals, its reflectance near 633 nm missed the measured one by 4 percentage points in the median, but by 19 to 28 in copper, TiN and AuAl₂, and in an earlier test by 38 in VN."}, "notes": ["The spectrum is that of independent particles, without local fields or spin–orbit coupling. The free electrons' damping isn't calculated, but taken as 0.1 eV. The transitions between bands are smeared by 0.1 eV, and their lifetimes, which would smooth peaks and dips, are left out.", "A reflectance is a flat surface's at normal incidence, and the colour is that of its mirror reflection in daylight. They and ε are means over polarisations. The film is free-standing and has that mean ε, and the sunlight is AM1.5G. The sphere is far smaller than the wavelength, and a value for a range is a mean over photon energy.", "r²SCAN puts the filled d bands of Cu too high, so any transitions from them begin too low, in a true metal by some tenths of an eV. These are the figures of the magnetic order that is given, and can change much with that order. The plasma energy and colour can be far off if the moments are false.", "The lowest plasmon is taken as the first energy at which ε₁ rises through zero with an ε₂ under 2, or under 5 if that zero is sharp. The strongest peak of energy loss can lie far higher. Over 8 eV ε₁ often grazes zero, so the plasmon can be many eV wide, and another zero could have counted. Its energy hasn't been tested against measurement."], "caution": "The crystal's structure or ground state is in some doubt; see the notes after the results.", "structure": {"cell": {"a": 4.146, "c": 2.897}, "sites": [["Ti", "1a", 0, 0, 0], ["Cu", "1d", "1/3", "2/3", 0.5], ["Ga", "1f", "2/3", "1/3", 0.5]], "relaxed_in": "r²SCAN", "starting_structure": "a calculated one from the Alexandria database"}, "values": {"unscreened_plasma_energy_of_free_electrons_eV": 3.6, "least_unscreened_plasma_energy_over_polarisations_eV": 2.63, "polarisation_of_plasmon_and_onset": "along c", "lowest_plasmon_eV": 15.17, "interband_onset_eV": null, "reflectance_percent": {"450 nm": 45, "550 nm": 47, "633 nm": 50, "650 nm": 51}, "permittivity_at_633_nm": {"ε1": 2.0, "ε2": 18}, "interband_ε2": {"0.5 eV": 19, "0.75 eV": 41, "1 eV": 37, "1.25 eV": 23, "1.5 eV": 25, "2 eV": 17, "3 eV": 10, "5 eV": 20}, "colour_CIELAB": {"L*": 75, "a*": 1, "b*": 3, "C*": 3}, "sunlight_absorbed_by_an_opaque_piece_percent": 47, "daylight_through_a_10_nm_film_percent": 28, "width_of_hyperbolic_range_eV": 0.0, "absorption_of_a_small_sphere_in_water_um2_per_um3": {"400 to 700 nm": 17, "700 to 1350 nm": 5.1}, "mean_interband_ε2_from_800_to_2500_nm": 31}, "ground_state": {"method": "r²SCAN", "program": "dft", "energy_above_hull_meV_per_atom": 8, "magnetic_order": "antiferromagnetic"}, "notes_on_the_results": {"notes": ["The free electrons' plasma energy is 3.60 eV (2.7 across c and 4.9 along c). The plasmon is given for light polarised along c, where the crystal conducts best. That polarisation's ε₁ first rises through zero at 2.73 eV, but with an ε₂ of 9.7 that is too damped to count as a plasmon. The lowest zero that is sharp, or has little loss, is the plasmon at 15.17 eV.", "Up to 8 eV, the mean ε₂ of the transitions between bands has local peaks of 46 at 0.8 eV and 21 at 4.9 eV. For light polarised along c, the ε₂ of the transitions between bands is already over 1 at 0.3 eV, the lowest energy that is looked at, so no onset is given. A clear window, in which it stays under 1 just above the plasmon, is looked for only where the plasmon lies under 5 eV.", "At 633 nm, by axis, ε is 3.8 + 19i across c and −1.6 + 14i along c.", "Between 0.5 and 5 eV, a small sphere of it in water absorbs with its most prominent peak at 3.12 eV, where its cross-section for each volume is 25 μm² per μm³ and ε is 1.7 + 10i for the polarisation that absorbs most. The sphere's plasmon needs ε₁ near −3.5 and a small ε₂.", "From 0.40 eV to 2.72 eV, ε₁ is negative for one polarisation and positive for another, and that is the widest of several such stretches. But to count as hyperbolic it has to be larger in size than ε₂ in both, and no such range is 0.05 eV wide. Within that stretch it comes nearest at 0.50 eV, where ε is 16 + 23i across c and −34 + 40i along c.", "The remaining notes are on the crystal's structure and ground state.", "The crystal lies 8 meV per atom above another structure of this formula, one built by analogy with a form of HfCuGa, in space group P6_3/mmc.", "DFT often gives a metal weak moments that the real one lacks, so this one's may not be real."]}, "run_times": {"this_property": ["r²SCAN single point with independent-particle optics (6 atoms, 2,944 k-points, 84 bands, k·p interpolation between the k-points, spin-polarised): 2.4 min on 16 vCPUs (AMD EPYC)."]}}